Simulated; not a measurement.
{"formula": "Sr2PaO4", "space_group": "Pbam", "property": "effective masses", "method": {"name": "r²SCAN without spin–orbit coupling or phonons, as the bare bands' conductivity masses, averaged over each edge's carriers at 300 K", "program": "The DFT code and BoltzTraP2 26.3.1", "known_error": "We have no test on magnets or on bands as narrow as its holes', whose masses depend strongly on the functional, and whose real carriers often hop as small polarons."}, "notes": ["A carrier's mass is the harmonic mean over directions.", "The distance to the next band is the least at one k-point, among the states within 0.1 eV of the edge.", "The moments are held in their order, which a real crystal may have lost at 300 K. Another order, even of nearly the same energy, can halve or double a heavy mass.", "Values are capped at 50 mₑ. A heavier mass is only rough, and the interpolation's noise can make it far too light.", "In reality an actinide's 5f bands are much changed by spin–orbit coupling and by correlation, which are left out, so the figures for any edge that is made of them are only a rough guide.", "The remaining notes are on the crystal's structure and ground state.", "Few compounds of Pa have been made, so a missing competing phase is likelier than usual.", "A partly filled 5f shell has several states in r²SCAN, and a calculation can end in one that is up to 0.1 eV per atom above the lowest, with another gap and another ranking of the magnetic orders.", "r²SCAN puts the filled 5f levels of protactinium too high and the empty ones too low, so the real gap may be much wider than r²SCAN's, as it was by 1.5 to 2 eV in our tests of three dioxides.", "The ground state's two gaps alone don't show whether spin–orbit coupling has inverted the bands.", "r²SCAN can choose the wrong magnetic order, or give one to a crystal that really has none."], "caution": "Some of these results are doubtful; see the notes after them.", "values": {"electron_mass_mₑ": 0.72, "electron_masses_by_direction_mₑ": {"along a": 0.6, "along b": 0.78, "along c": 0.82}, "electron_density_of_states_mass_mₑ": 0.68, "effective_density_of_conduction_states_at_300_K_per_cm3": 1.4e+19, "distance_to_the_next_conduction_band_of_its_spin_eV": 0.33, "hole_mass_mₑ": 43, "hole_masses_by_direction_mₑ": {"along c": 30, "along a": 38, "along b": "over 50"}, "hole_density_of_states_mass_mₑ": 33, "effective_density_of_valence_states_at_300_K_per_cm3": 4.7e+21, "distance_to_the_next_valence_band_of_its_spin_eV": 0.0}, "structure": {"cell": {"a": 6.142, "b": 10.38, "c": 3.637}, "sites": [["Sr", "4g", 0.0619, 0.3205, 0], ["Pa", "2b", 0, 0, 0.5], ["O", "4g", 0.2206, 0.0478, 0], ["O", "4h", 0.145, 0.8059, 0.5]], "relaxed_in": "r²SCAN", "starting_structure": "a calculated one from the Alexandria database"}, "ground_state": {"method": "r²SCAN", "program": "dft", "energy_above_hull_meV_per_atom": 0, "magnetic_order": "antiferromagnetic"}, "notes_on_the_results": {"notes": ["Spin–orbit coupling, which is left out, takes much of r²SCAN's gap, so the real masses may be far from these, and even several times lighter.", "Holes: 30.5 mₑ along c, 37.9 along a and 97 along b, with a harmonic mean of 43.2. Their density-of-states mass, with all bands and valleys, is 33.0 mₑ. Two bands of one spin meet at the edge, to within 5 meV.", "The gap of these bands, 0.17 eV, is well under HSE06's, 1.16, so their edges may be other states than the real ones, or have other shapes.", "The magnetic cell is twice as large as the crystal's primitive cell. That folds the bands, so the next band can be the same one, brought from another wavevector.", "The remaining notes are on the crystal's structure and ground state.", "The ground state's moments on protactinium are the spins alone, without the orbital moments that spin–orbit coupling brings. The real moments on protactinium, and their order, may be quite different, or they may vanish."]}, "run_times": {"this_property": ["r²SCAN single point with band energies, 5 runs (28 atoms, 192 k-points, spin-polarised): from 64 s (bands at 32 k-points) to 4.5 min (bands at 320 k-points) on 16 vCPUs (AMD EPYC), summing to 13 min.", "BoltzTraP2, band interpolation and Boltzmann transport (28 atoms, 12 bands, 169 irreducible k-points): 3 s on 4 vCPUs (Intel Xeon).", "Together these used 3.5 vCPU-hours."]}}